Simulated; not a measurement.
{"formula": "C8H10K4O13", "space_group": "C2", "property": "orbital make-up of the electronic states", "method": {"name": "r²SCAN+rVV10, with Löwdin's projections of the states", "program": "our DFT code", "known_error": "In our tests on 61 crystals, our DFT code and VASP agreed within 0.05 eV on a centre and 1 point on a share nine times in ten, but another choice of orbitals often changes a share by 10 to 60% of itself, and typically moves a centre by 0.1 eV, or by 0.3 for an early metal's d and 0.7 for a metal's p."}, "notes": ["Our DFT code projects the states on free atoms' orbitals, made orthogonal by Löwdin's method, and our own script averages over energy, so counts and shares are approximate.", "A shell's centre is the mean energy of the middle 80% of its filled states, over all its element's atoms, and its marks are the means around their 10% and 90% points. Its count includes its share of the bonds, so a formally empty shell has one too.", "What a shell has below the lowest energy that is counted, as in the 2s bands of N, O and F, is left out, so its count can be short.", "Energies are from the valence-band top, and states are counted down to −12 eV, or −17 for K 3p. A shell may have gaps between its marks, so its centre is a mean and needn't be a level. Weight in a distant band can pull a mark far out, and the centre too.", "The shares of the highest filled and the lowest empty state are means over any states that are degenerate with them. Those within 0.3 eV can differ, since a flatter band nearby can outweigh that state.", "The rest of the states lies in shells that aren't named, such as most elements' outer s, or in no orbital, as between the atoms. Most metals' empty p shells aren't projected on, so their neighbours' counts and shares take in part of that weight.", "The remaining notes are on the crystal's structure and ground state.", "The gap in r²SCAN+rVV10 is typically 20 to 30% too narrow, by our tests."], "structure": {"cell": {"a": 15.364, "b": 4.975, "c": 12.489, "beta": 127.84}, "sites": [["K", "4c", 0.1203, 0, 0.3873], ["K", "4c", 0.16, 0.4742, 0.1581], ["H", "4c", 0.0266, 0.9735, 0.9642], ["H", "4c", 0.0163, 0.4726, 0.599], ["H", "4c", 0.1123, 0.9523, 0.6303], ["H", "4c", 0.1424, 0.2594, 0.8114], ["H", "4c", 0.2048, 0.947, 0.0246], ["C", "4c", 0.0582, 0.5706, 0.8336], ["C", "4c", 0.0948, 0.5778, 0.669], ["C", "4c", 0.1417, 0.4799, 0.8114], ["C", "4c", 0.1687, 0.5019, 0.6299], ["O", "2a", 0, 0.0955, 0], ["O", "4c", 0.0379, 0.4811, 0.2478], ["O", "4c", 0.0762, 0.8583, 0.6625], ["O", "4c", 0.0896, 0.7352, 0.9283], ["O", "4c", 0.1816, 0.2556, 0.6205], ["O", "4c", 0.2108, 0.6902, 0.6089], ["O", "4c", 0.2485, 0.5857, 0.9072]], "relaxed_in": "r²SCAN+rVV10", "starting_structure": "a measured one from the Crystallography Open Database"}, "values": {"filled_shells": {"K 3p": {"electrons_per_atom": 6.0, "centre_eV": -11.46, "lower_mark_eV": -11.6, "upper_mark_eV": -11.3}, "H 1s": {"electrons_per_atom": 0.5, "centre_eV": -6.05, "lower_mark_eV": -9.4, "upper_mark_eV": -1.8}, "C 2p": {"electrons_per_atom": 2.2, "centre_eV": -5.69, "lower_mark_eV": -9.5, "upper_mark_eV": -1.6}, "O 2p": {"electrons_per_atom": 4.8, "centre_eV": -3.12, "lower_mark_eV": -7.3, "upper_mark_eV": -0.5}}, "shares_within_0.3_eV_of_the_valence_band_top_percent": {"O 2p": 78, "C 2p": 15, "H 1s": 1, "the rest": 5}, "shares_within_0.3_eV_of_the_conduction_band_bottom_percent": {"C 2p": 51, "O 2p": 33, "H 1s": 5, "the rest": 11}, "shares_of_the_highest_filled_state_percent": {"O 2p": 77, "C 2p": 17, "H 1s": 1, "the rest": 4}, "shares_of_the_lowest_empty_state_percent": {"C 2p": 52, "O 2p": 34, "H 1s": 5, "the rest": 9}}, "ground_state": {"method": "r²SCAN+rVV10", "program": "our DFT code", "energy_above_hull_meV_per_atom": 124, "magnetic_order": "none"}, "notes_on_the_results": {"notes": ["The highest energy at which K 3p holds most of the states is −11.33 eV, and the next band begins 0.20 eV above that."]}, "run_times": {"this_property": ["Our DFT code, r²SCAN+rVV10 single point with density of states (35 atoms, 6×6×6 k-mesh, 12×12×12 k-mesh for the density of states): 4.7 min on 16 vCPUs (AMD EPYC)."]}}